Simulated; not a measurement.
{"formula": "La2AsS", "space_group": "R-3m", "property": "optical response and colour of a metal", "method": {"name": "r²SCAN+rVV10", "program": "dft", "known_error": "In our tests on 21 metals, its reflectance near 633 nm missed the measured one by 4 percentage points in the median, but by 19 to 28 in copper, TiN and AuAl₂, and in an earlier test by 38 in VN."}, "notes": ["The spectrum is that of independent particles, without local fields or spin–orbit coupling. The free electrons' damping isn't calculated, but taken as 0.1 eV. The transitions between bands are smeared by 0.1 eV, and their lifetimes, which would smooth peaks and dips, are left out.", "A reflectance is a flat surface's at normal incidence, and the colour is that of its mirror reflection in daylight. They and ε are means over polarisations. The film is free-standing and has that mean ε, and the sunlight is AM1.5G. The sphere is far smaller than the wavelength, and a value for a range is a mean over photon energy. The dip is the lowest clear local minimum from 390 to 750 nm, and its place is only rough.", "r²SCAN+rVV10 misplaces the f levels of La, so the transitions from or to them are unreliable.", "The lowest plasmon is taken as the first energy at which ε₁ rises through zero with an ε₂ under 2, or under 5 if that zero is sharp. The strongest peak of energy loss can lie far higher."], "values": {"unscreened_plasma_energy_of_free_electrons_eV": 4.21, "least_unscreened_plasma_energy_over_polarisations_eV": 4.06, "polarisation_of_plasmon_and_onset": "none, as they are those of the mean ε", "lowest_plasmon_eV": 1.51, "interband_onset_eV": null, "width_of_clear_window_above_plasmon_eV": 0.44, "reflectance_percent": {"450 nm": 28, "550 nm": 26, "633 nm": 17, "650 nm": 15}, "permittivity_at_633_nm": {"ε1": 5.5, "ε2": 1.3}, "dip_in_reflectance": {"wavelength_nm": 390, "reflectance_percent": 24}, "interband_ε2": {"0.5 eV": 4.4, "0.75 eV": 1.2, "1 eV": 0.53, "1.25 eV": 0.34, "1.5 eV": 0.31, "2 eV": 1.3, "3 eV": 5.4, "5 eV": 6.9}, "colour_CIELAB": {"L*": 56, "a*": -9, "b*": -6, "C*": 11}, "sunlight_absorbed_by_an_opaque_piece_percent": 57, "daylight_through_a_10_nm_film_percent": 66, "width_of_hyperbolic_range_eV": 0.0, "absorption_of_a_small_sphere_in_water_um2_per_um3": {"400 to 700 nm": 9.6, "700 to 1350 nm": 23}, "mean_interband_ε2_from_800_to_2500_nm": 0.94}, "structure": {"cell": {"a": 4.273, "c": 20.749}, "sites": [["La", "6c", 0, 0, 0.2493], ["As", "3a", 0, 0, 0], ["S", "3b", 0, 0, 0.5]], "relaxed_in": "r²SCAN+rVV10", "starting_structure": "a calculated one from the Alexandria database"}, "ground_state": {"method": "r²SCAN+rVV10", "program": "dft", "energy_above_hull_meV_per_atom": 0, "magnetic_order": "none"}, "notes_on_the_results": {"notes": ["The free electrons' plasma energy is 4.21 eV (4.1 across c and 4.5 along c). With the transitions between bands, the lowest plasmon lies at 1.51 eV, where the mean ε₁ rises through zero and ε₂, with the free electrons' part, is 0.82. By axis, the lowest plasmons are: 1.50 eV across c and 1.51 eV along c.", "Up to 8 eV, the mean ε₂ of the transitions between bands has local peaks of 6.3 at 2.7 eV and 8.3 at 6.2 eV. It is already over 1 at 0.3 eV, the lowest energy that is looked at, so no onset is given. But it falls under 1 higher up. Counting only energies below 5 eV, it stays there longest from 0.79 eV, and that stretch ends at 1.95 eV. It stays under 1 from the plasmon up to 1.95 eV, which is a clear window of 0.44 eV.", "At 633 nm, depending on the polarisation, it reflects 18% across c and 15% along c, a contrast of 3 points.", "Between 0.5 and 5 eV, a small sphere of it in water absorbs with its most prominent peak at 1.30 eV, where its cross-section for each volume is 123 μm² per μm³ and ε is −3.5 + 1.0i. The sphere's plasmon needs ε₁ near −3.5 and a small ε₂.", "From 6.88 eV to 7.20 eV, ε₁ is negative for one polarisation and positive for another. But to count as hyperbolic it has to be larger in size than ε₂ in both, and no such range is 0.05 eV wide. Within that stretch it comes nearest at 7.11 eV, where ε is −0.91 + 8.0i across c and 0.95 + 8.1i along c."]}, "run_times": {"this_property": ["r²SCAN+rVV10 single point with independent-particle optics (4 atoms, 500 k-points, 77 bands, k·p interpolation between the k-points): 37 s on 4 vCPUs (AMD EPYC)."]}}